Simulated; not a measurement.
{"formula": "C14H20Cl2N2Na2O7S2", "space_group": "C2", "property": "band gap under pressure", "method": {"name": "r²SCAN+rVV10, from cells of slightly less and more volume with the shape and atoms relaxed, at 0 K", "program": "dft", "known_error": "In our tests of r²SCAN on nine mostly stiff crystals without moments, the gap's dE/d ln V was on average 1.0 eV from the measured one and its dE/dP 7 meV per GPa, though a soft crystal's error per GPa can be many times that."}, "notes": ["Its molecules, chains or layers are only weakly bound to one another, so the modulus, and any slope per GPa, is rough.", "The remaining notes are on the crystal's structure and ground state.", "The gap in r²SCAN+rVV10 is typically 20 to 30% too narrow, by our tests."], "caution": "Some of these results are doubtful; see the notes after them.", "structure": {"cell": {"a": 10.746, "b": 6.477, "c": 14.363, "beta": 100.43}, "sites": [["Na", "4c", 0.1442, -0.002, 0.9748], ["C", "4c", 0.0427, 0.8678, 0.6962], ["C", "4c", 0.0972, 0.8837, 0.3361], ["C", "4c", 0.1398, 0.4165, 0.5971], ["C", "4c", 0.146, 0.9651, 0.4252], ["C", "4c", 0.1854, 0.8204, 0.2805], ["C", "4c", 0.1851, 0.3377, 0.6866], ["C", "4c", 0.2247, 0.4803, 0.5407], ["O", "2a", 0, 0.2732, 0], ["O", "4c", 0.0593, 0.8691, 0.1061], ["O", "4c", 0.2068, 0.6738, 0.9093], ["O", "4c", 0.2457, 0.1625, 0.8666], ["N", "4c", 0.0422, 0.529, 0.1683], ["H", "4c", 0.0165, 0.3663, 0.0546], ["H", "4c", 0.0385, 0.4295, 0.5734], ["H", "4c", 0.071, 0.7079, 0.7114], ["H", "4c", 0.0739, 0.955, 0.7612], ["H", "4c", 0.0929, 0.9259, 0.6421], ["H", "4c", 0.0803, 0.0181, 0.469], ["H", "4c", 0.1202, 0.2902, 0.7318], ["H", "4c", 0.1278, 0.6098, 0.8774], ["H", "4c", 0.1916, 0.5422, 0.4704], ["H", "4c", 0.2527, 0.7074, 0.8591], ["S", "4c", 0.1374, 0.7171, 0.1648], ["Cl", "4c", 0.1159, 0.3354, 0.2445]], "relaxed_in": "r²SCAN+rVV10", "starting_structure": "a measured one from the Crystallography Open Database"}, "values": {"gap_slope_with_pressure_meV_per_GPa": -17.5, "gap_slope_with_log_volume_eV": 0.3, "least_direct_gap_slope_with_log_volume_eV": 0.12, "hydrostatic_bulk_modulus_GPa": 17.0}, "ground_state": {"method": "r²SCAN+rVV10", "program": "dft", "energy_above_hull_meV_per_atom": 270, "band_gap_eV": 3.72, "magnetic_order": "none"}, "notes_on_the_results": {"notes": ["With 2% less and more volume (steps of 0.02 in ln V), and the shape and atoms relaxed, the pressure changes by +0.37 and −0.31 GPa, which is a bulk modulus of 17.0 GPa. Each 1% of volume changes a by 0.26%, b by 0.26% and c by 0.51%, and the angles too.", "The r²SCAN+rVV10 gap changes by −6 meV when squeezed and by +6 meV when stretched, so dE/d ln V is 0.30 eV and dE/dP is −17.5 meV per GPa.", "The least direct gap changes by −3 meV when squeezed and by +2 meV when stretched, so its dE/d ln V is 0.12 eV and its dE/dP is −7.2 meV per GPa.", "A slope of under 1 eV in the volume is within the method's error, so even its sign is unsure.", "The remaining notes are on the crystal's structure and ground state.", "Its volume ends 5% smaller than in the measured structure from which it began. The calculation leaves out thermal and zero-point expansion."]}, "run_times": {"this_property": ["r²SCAN+rVV10 relaxation in a fixed cell, 9 runs (49 atoms, 96 k-points): from 39 s (2 steps) to 2.0 min (9 steps) on 16 vCPUs (AMD EPYC), summing to 12 min.", "r²SCAN+rVV10 single point with band energies, 3 runs (49 atoms, 24 k-points): from 20 s (bands at 43 k-points) to 23 s (bands at 49 k-points) on 16 vCPUs (AMD EPYC), summing to 66 s.", "Together these used 3.4 vCPU-hours."]}}